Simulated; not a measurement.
{"formula": "Ti4TaRu", "space_group": "C2/m", "property": "magnetic ground state among collinear orders", "method": {"name": "r²SCAN", "program": "dft", "known_error": "On metals with no moment on V to Ni or in an f shell in our tests, it told rightly whether a magnet has a net moment or is an antiferromagnet in 4 of 7, gave moments to 7 of 18 that have no magnetic order, and made weak magnets' moments several times too large. Its competing phases and elements may have used any of our builds. Put on one zero, their energies agreed within 0.13 meV per atom in nine of ten, but about one magnetic run in fifty ended in another state."}, "notes": ["The moments are spins alone, and a site's is that within a sphere whose radius is about 0.4 of its atom's shortest bond.", "A label such as Ti1 counts that element's sites, in the structure's order.", "The values with spin–orbit coupling rest on a further run, with no atom moved and the spins started along c. All the others leave it out."], "caution": "Some of these results are doubtful; see the notes after them.", "structure": {"cell": {"a": 9.523, "b": 4.512, "c": 5.517, "beta": 124.41}, "sites": [["Ti", "4i", 0.3078, 0, 0.6636], ["Ti", "4i", 0.3448, 0, 0.1859], ["Ta", "2a", 0, 0, 0], ["Ru", "2c", 0, 0, 0.5]], "relaxed_in": "r²SCAN", "starting_structure": "a calculated one from the Alexandria database"}, "values": {"magnetic_order": "antiferromagnetic", "kind_of_order_is_decided_in_this_method": false, "net_moment_μB_per_formula_unit": 0.0, "site_moments_μB": {"Ti1": [0.18, -0.18], "Ti2": [0.17, -0.17]}, "with_spin_orbit": {"sizes_of_spin_moments_μB": {"Ti": 0.15}}, "without_it_on_the_same_k_points": {"sizes_of_spin_moments_μB": {"Ti": 0.16}}, "list_of_orders": [{"order": "the ground state's order (spins opposed in all of the Ti1–Ti1 pairs at 2.70 Å)", "energy_meV_per_magnetic_atom": -0.5}, {"order": "no moments", "energy_meV_per_magnetic_atom": 0}]}, "ground_state": {"method": "r²SCAN", "program": "dft", "energy_above_hull_meV_per_atom": 32}, "notes_on_the_results": {"notes": ["By their coarse meshes of k-points, the list's energies can be several meV off.", "The magnetic order is undecided, since the lowest states are too close to rank with confidence. The values are for one of them. Spins are opposed in all of the Ti1–Ti1 pairs at 2.70 Å and in none of the Ti1–Ti2 pairs at 2.85 Å. The spins form alternating (110) layers, 1.4 to 2.6 Å apart. DFT often gives a metal weak moments that the real one lacks, so this one's may not be real.", "This is the lowest state found from 13 collinear starts. The list's distances and energies, per Ti, are from rougher runs with fewer k-points, on the structure relaxed from parallel spins. With the two compared states relaxed and with the full k-points, this state lies 0.7 meV per Ti below the state without moments."]}}